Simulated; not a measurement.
{"formula": "Nb2IrSi2", "space_group": "P4/mbm", "property": "plasma frequency and Fermi velocity", "method": {"name": "r²SCAN", "program": "The DFT code and BoltzTraP2 26.3.1", "known_error": "In our tests on 28 metals, its plasma frequencies missed the measured ones by 13% in the median and were mostly too high, most of all in the magnets Fe and FeSn, at 1.7 and 2.6 times the measured."}, "notes": ["BoltzTraP2 interpolated the bands from 336 irreducible k-points. The sums over the Fermi surface are at 300 K, without spin–orbit coupling. The plasma frequency is Drude's, unscreened. All electrons are taken to have one mean free path λ, which isn't calculated. Correlations that make electrons heavier are left out."], "structure": {"cell": {"a": 6.108, "c": 4.048}, "sites": [["Nb", "4g", 0.1653, 0.6653, 0], ["Ir", "2b", 0, 0, 0.5], ["Si", "4h", 0.3648, 0.8648, 0.5]], "relaxed_in": "r²SCAN", "starting_structure": "a calculated one from the Alexandria database"}, "values": {"plasma_frequency_eV": 2.88, "rms_fermi_velocity_1e5_m_per_s": 2.33, "resistivity_times_mean_free_path_1e-16_ohm_m2": 14.6, "lowest_plasma_frequency_eV": 2.7, "highest_plasma_frequency_eV": 3.21, "resistivity_times_mean_free_path_along_best_axis_1e-16_ohm_m2": 12.1, "resistivity_times_mean_free_path_along_worst_axis_1e-16_ohm_m2": 16.3}, "ground_state": {"method": "r²SCAN", "program": "dft", "energy_above_hull_meV_per_atom": 96, "magnetic_order": "none"}, "notes_on_the_results": {"notes": ["The plasma frequency is 2.70 eV in the ab plane and 3.21 along c, with a root mean square of 2.88. On their own k-mesh, these sums have 0.88 states per eV and atom at the Fermi level.", "The resistivity times λ is 16.3 × 10⁻¹⁶ Ω m² in the ab plane and 12.1 along c, with a harmonic mean of 14.6."]}, "run_times": {"this_property": ["r²SCAN single point with band energies (10 atoms, 300 k-points, bands at 64 k-points): 24 s on 4 vCPUs (Intel Xeon).", "r²SCAN single point with band energies, 4 runs (10 atoms, 300 k-points): from 9 s (bands at 150 k-points) to 15 s (bands at 336 k-points) on 16 vCPUs (Intel Xeon), summing to 50 s.", "BoltzTraP2, band interpolation and Boltzmann transport, 3 runs (10 atoms, 6 bands): from 2 s (64 irreducible k-points) to 3 s (336 irreducible k-points) on 4 vCPUs (AMD EPYC), summing to 7 s.", "Together these used 15 vCPU-minutes."]}}